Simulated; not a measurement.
{"material": "PtTe₂ on ZnO(0001)", "family": "contacts to zinc oxide and gallium oxide", "design": {"semiconductor": "ZnO", "face": "(0001)", "contact": "PtTe2"}, "name": "PtTe₂ on ZnO(0001)", "semiconductor": "ZnO", "semiconductor_face": "(0001)", "contact": "PtTe2", "contact_structure": "relaxed from COD 1537197", "contact_space_group": "P-3m1", "spin": "none, so any magnetic order is left out", "terminating_element": null, "segregated_element": null, "method": "Periodic cells of alternating semiconductor and contact, each with two interfaces and its own orientation of the contact, which takes the strain. The learned potential PET-MAD chose each cell's endings and arrangement. Our DFT code then relaxed all but the semiconductor's middle in r²SCAN (PAW, 480 eV). A barrier joins r²SCAN's Fermi level to the bulk's HSE06 band edges through the electrostatic potential in that middle, with spin–orbit coupling in the valence edge. It is the named face's, and the interface energy is the mean of that face's and the opposite one's. The interface energy is against the bulk semiconductor and the strained contact, whose strain energy is the learned potential's, at the chemical potentials given, which are in the middle of any range that is left free, and against the pure element for any added atoms. That with no reservoir has each cell at the potentials that favour it least, of those that the two crystals allow. A relaxation has settled once its forces are under 0.12 eV/Å and the next step promises under 0.03 eV, or once they are under 0.35 eV/Å and two steps have gained under 0.03 eV.", "check_against_measurements": {"summary": "This method failed its comparison with measurements on such contacts. Against published electron barriers of 28 contacts on ZnO and β-Ga₂O₃, it was 0.57 eV off (root mean square), and 0.28 eV too low on average. The difference between two contacts was 0.75 eV off, which is worse than the 0.25 eV of predicting none, as it makes barriers vary with the metal far more than measured ones do. Compounds and interface energies are unchecked. That comparison came before the search was made to favour stoichiometric faces, and a rerun of most of its cases was still worse than predicting none. The calculated gaps of ZnO and β-Ga₂O₃ are only 2.50 and 4.19 eV, against a measured 3.35 (as quoted in Allen's thesis, University of Canterbury, 2008) and 4.88 (as quoted by Mock et al., Physical Review B 96, 245205, 2017), so hole barriers are probably too low. So these values are this method's, and aren't known to be a real contact's.", "properties": {}}, "notes": ["on this polar face the barrier is rough, as the potential's slope in the semiconductor's middle is followed in a straight line to the face", "every interface is clean and at 0 K; the search lets the outer 3 to 4 Å of each crystal mix, which for a reactive metal can take up most or all of the contact, as that may be only 11 Å thick", "the search is short and can miss the lowest arrangement, and the barriers have no image lowering or band bending", "the k-mesh is shifted to leave out the zone's centre, so states at a band's very edge aren't sampled; a negative barrier means that the Fermi level lies in the band, and its size is rough", "VASP supplied the band edges' small steps from the k-mesh to the true extrema, and the spin–orbit shift", "in choosing the cells, any more or less O than a stoichiometric face has was priced at whichever end of the semiconductor's range of chemical potentials favours it least", "the search could add or remove outer atoms, so the element that meets the contact needn't be the one that usually ends this face"], "caution": "Some of these results are doubtful; see the notes after them.", "electron_barrier_eV": -0.44, "hole_barrier_eV": 2.94, "hse06_band_gap_eV": 2.5, "interface_energy_J_per_m2": 1.12, "interface_energy_with_no_reservoir_J_per_m2": 1.12, "values_are": "means over the cells", "cells_without_a_result": 0, "barrier_standard_error_eV": 0.16, "barrier_standard_error_is": "from the 0.27 eV by which such a contact's cells usually scatter", "chemical_potentials_against_the_elements_eV": {"Zn": -1.64, "O": -1.64, "Pt": -0.64, "Te": -0.32}, "cells": [{"contact_face": "(0001)", "contact_strains_percent": [5.9, 5.9], "area_angstrom2": 63.6, "formula": "O63Pt10Te20Zn63", "electron_barrier_eV": -0.43, "hole_barrier_eV": 2.93, "interface_energy_J_per_m2": 1.02, "rough_electron_barrier_at_the_opposite_face_eV": 1.36, "k_mesh": [4, 4, 1], "largest_force_eV_per_angstrom": 0.102, "relaxation_settled": true, "thickest_mixed_layer_angstrom": 0.0, "contact_atoms": 30, "contact_atoms_over_3.6_angstrom_from_the_semiconductors": 20, "structure_from_the_learned_potential": {"lattice_angstrom": [[-1.619, 8.415, 0.0], [-6.478, -5.61, 0.0], [-0.742, 0.694, 36.95]], "species": ["Te", "Te", "Te", "Te", "Pt", "Pt", "Pt", "Pt", "Te", "Te", "Te", "Te", "O", "O", "O", "O", "O", "O", "O", "Zn", "Zn", "Zn", "Zn", "Zn", "Zn", "Zn", "O", "O", "O", "O", "O", "O", "O", "Zn", "Zn", "Zn", "Zn", "Zn", "Zn", "Zn", "O", "O", "O", "O", "O", "O", "O", "Zn", "Zn", "Zn", "Zn", "Zn", "Zn", "Zn", "O", "O", "O", "O", "O", "O", "O", "Zn", "Zn", "Zn", "Zn", "Zn", "Zn", "Zn", "O", "O", "O", "O", "O", "O", "O", "Zn", "Zn", "Zn", "Zn", "Zn", "Zn", "Zn", "O", "O", "O", "O", "O", "O", "O", "Zn", "Zn", "Zn", "Zn", "Zn", "Zn", "Zn", "O", "O", "O", "O", "O", "O", "O", "Zn", "Zn", "Zn", "Zn", "Zn", "Zn", "Zn", "O", "O", "O", "O", "O", "O", "O", "Zn", "Zn", "Zn", "Zn", "Zn", "Zn", "Zn", "O", "O", "O", "O", "O", "O", "O", "Zn", "Zn", "Zn", "Zn", "Zn", "Zn", "Zn", "Te", "Te", "Te", "Te", "Pt", "Pt", "Te", "Te", "Te", "Te", "Pt", "Pt", "Pt", "Pt", "Te", "Te", "Te", "Te"], "cartesian_positions_angstrom": [[-3.149, 6.635, -15.435], [-2.381, 2.402, -15.415], [-5.592, -0.454, -15.426], [-6.385, 3.795, -15.37], [-1.546, 4.735, -14.229], [-3.971, -2.302, -14.168], [-0.708, 0.536, -14.178], [-4.8, 1.931, -14.176], [-3.93, 4.287, -12.925], [-6.426, -2.73, -12.936], [-7.216, 1.428, -12.948], [-3.17, 0.048, -12.917], [-3.228, 0.008, -10.872], [-3.278, 5.57, -10.751], [-1.575, 2.796, -10.728], [-6.484, 0.049, -10.715], [0.013, -0.028, -10.622], [-4.844, 2.83, -10.609], [-4.892, -2.799, -10.631], [-1.612, 4.674, -10.193], [-1.54, -1.017, -10.14], [-3.209, 1.985, -10.13], [-4.956, -0.956, -10.138], [-6.484, -3.792, -10.07], [-6.435, 1.898, -10.057], [-4.914, 4.693, -10.064], [-1.638, -0.941, -8.156], [-3.225, 1.856, -8.143], [-4.849, -0.917, -8.151], [-1.621, 4.678, -8.16], [-6.475, 1.868, -8.059], [-6.482, -3.74, -8.071], [-4.857, 4.685, -8.07], [-4.864, -2.79, -7.513], [-4.844, 2.802, -7.515], [-0.014, -0.009, -7.515], [-1.623, 2.82, -7.52], [-3.226, 5.607, -7.516], [-6.486, -0.011, -7.521], [-3.238, -0.0, -7.516], [-4.858, -2.798, -5.519], [-6.478, -0.005, -5.528], [-3.238, 0.001, -5.531], [-4.852, 2.804, -5.519], [-0.007, -0.002, -5.52], [-1.623, 2.81, -5.528], [-3.234, 5.613, -5.526], [-6.479, -3.739, -4.921], [-1.619, 4.675, -4.911], [-4.859, -0.932, -4.912], [-6.478, 1.869, -4.922], [-1.622, -0.936, -4.911], [-3.236, 1.87, -4.912], [-4.858, 4.675, -4.92], [-6.478, -3.74, -2.929], [-1.619, 4.675, -2.929], [-4.858, -0.935, -2.929], [-6.478, 1.87, -2.929], [-1.619, -0.935, -2.929], [-3.239, 1.87, -2.929], [-4.858, 4.675, -2.929], [-4.858, -2.805, -2.296], [-6.478, 0.0, -2.296], [-3.239, 0.0, -2.296], [-4.858, 2.805, -2.296], [0.0, 0.0, -2.296], [-1.619, 2.805, -2.296], [-3.239, 5.61, -2.296], [-4.858, -2.805, -0.316], [-6.478, 0.0, -0.316], [-3.239, 0.0, -0.316], [-4.858, 2.805, -0.316], [0.0, 0.0, -0.316], [-1.619, 2.805, -0.316], [-3.239, 5.61, -0.316], [-6.478, -3.74, 0.316], [-1.619, 4.675, 0.316], [-4.858, -0.935, 0.316], [-6.478, 1.87, 0.316], [-1.619, -0.935, 0.316], [-3.239, 1.87, 0.316], [-4.858, 4.675, 0.316], [-6.478, -3.74, 2.296], [-1.619, 4.675, 2.296], [-4.858, -0.935, 2.296], [-6.478, 1.87, 2.296], [-1.619, -0.935, 2.296], [-3.239, 1.87, 2.296], [-4.858, 4.675, 2.296], [-4.858, -2.805, 2.929], [-6.478, 0.0, 2.929], [-3.239, 0.0, 2.929], [-4.858, 2.805, 2.929], [0.0, 0.0, 2.929], [-1.619, 2.805, 2.929], [-3.239, 5.61, 2.929], [-4.851, -2.807, 4.913], [-6.48, 0.002, 4.926], [-3.241, 0.006, 4.912], [-4.86, 2.801, 4.914], [0.003, -0.004, 4.907], [-1.625, 2.809, 4.923], [-3.241, 5.605, 4.922], [-6.475, -3.745, 5.501], [-1.621, 4.676, 5.535], [-4.855, -0.939, 5.515], [-6.478, 1.877, 5.531], [-1.621, -0.931, 5.505], [-3.247, 1.87, 5.532], [-4.86, 4.662, 5.531], [-1.623, -0.921, 7.489], [-6.472, -3.752, 7.484], [-4.86, 4.642, 7.529], [-6.48, 1.894, 7.528], [-4.847, -0.948, 7.508], [-1.618, 4.684, 7.55], [-3.252, 1.871, 7.531], [-1.604, 2.773, 8.071], [-3.274, 5.64, 8.076], [-6.442, 0.024, 8.07], [-3.234, -0.006, 8.129], [-4.86, 2.788, 8.187], [-0.019, 0.005, 8.144], [-4.867, -2.824, 8.11], [-1.565, 2.82, 10.082], [-3.257, 5.633, 10.091], [-3.254, -0.002, 10.108], [-1.684, 8.43, 10.114], [-6.456, 0.03, 10.096], [-4.842, -2.844, 10.084], [-4.858, 2.726, 10.217], [-1.618, 4.702, 10.336], [-3.163, 1.85, 10.756], [-4.854, -0.965, 10.722], [-6.56, 1.877, 10.798], [-4.857, 4.643, 10.748], [-6.442, -3.75, 10.866], [-1.657, -0.934, 10.879], [-1.892, 1.517, 13.234], [-4.541, 4.648, 13.354], [-4.964, -1.213, 13.323], [-7.592, 1.86, 13.361], [-2.24, -1.149, 13.411], [-5.638, -3.85, 13.383], [-6.343, 0.29, 16.334], [-3.09, 3.087, 16.331], [-5.548, -3.904, 16.298], [-2.293, -1.116, 16.311], [-2.29, 5.43, 17.578], [-5.532, 2.626, 17.563], [-1.487, 1.231, 17.569], [-4.73, -1.576, 17.57], [-7.954, 2.167, 18.813], [-4.724, 4.953, 18.812], [-7.141, -2.048, 18.818], [-3.912, 0.751, 18.814]]}, "structure_relaxed_in_r2scan": {"lattice_angstrom": [[-1.619, 8.415, 0.0], [-6.478, -5.61, 0.0], [-0.834, 0.584, 36.868]], "species": ["Te", "Te", "Te", "Te", "Pt", "Pt", "Pt", "Pt", "Te", "Te", "Te", "Te", "O", "O", "O", "O", "O", "O", "O", "Zn", "Zn", "Zn", "Zn", "Zn", "Zn", "Zn", "O", "O", "O", "O", "O", "O", "O", "Zn", "Zn", "Zn", "Zn", "Zn", "Zn", "Zn", "O", "O", "O", "O", "O", "O", "O", "Zn", "Zn", "Zn", "Zn", "Zn", "Zn", "Zn", "O", "O", "O", "O", "O", "O", "O", "Zn", "Zn", "Zn", "Zn", "Zn", "Zn", "Zn", "O", "O", "O", "O", "O", "O", "O", "Zn", "Zn", "Zn", "Zn", "Zn", "Zn", "Zn", "O", "O", "O", "O", "O", "O", "O", "Zn", "Zn", "Zn", "Zn", "Zn", "Zn", "Zn", "O", "O", "O", "O", "O", "O", "O", "Zn", "Zn", "Zn", "Zn", "Zn", "Zn", "Zn", "O", "O", "O", "O", "O", "O", "O", "Zn", "Zn", "Zn", "Zn", "Zn", "Zn", "Zn", "O", "O", "O", "O", "O", "O", "O", "Zn", "Zn", "Zn", "Zn", "Zn", "Zn", "Zn", "Te", "Te", "Te", "Te", "Pt", "Pt", "Te", "Te", "Te", "Te", "Pt", "Pt", "Pt", "Pt", "Te", "Te", "Te", "Te"], "cartesian_positions_angstrom": [[-3.06, 6.765, -15.494], [-2.327, 2.486, -15.391], [-5.539, -0.488, -15.523], [-6.201, 3.877, -15.356], [-1.444, 4.85, -14.215], [-3.85, -2.189, -14.157], [-0.568, 0.642, -14.21], [-4.727, 1.949, -14.209], [-3.734, 4.578, -12.787], [-6.294, -2.647, -12.947], [-7.087, 1.551, -12.999], [-3.108, 0.149, -12.935], [-3.273, -0.033, -10.87], [-3.329, 5.496, -10.915], [-1.63, 2.766, -10.721], [-6.519, 0.018, -10.708], [-0.032, -0.077, -10.597], [-4.886, 2.789, -10.551], [-4.939, -2.824, -10.62], [-1.584, 4.614, -10.173], [-1.613, -1.021, -10.173], [-3.25, 1.942, -10.116], [-4.974, -0.965, -10.138], [-6.546, -3.831, -10.079], [-6.479, 1.854, -10.034], [-5.025, 4.614, -10.024], [-1.677, -0.987, -8.199], [-3.244, 1.829, -8.125], [-4.876, -0.941, -8.15], [-1.656, 4.664, -8.171], [-6.506, 1.846, -8.037], [-6.51, -3.762, -8.077], [-4.877, 4.67, -8.065], [-4.896, -2.808, -7.508], [-4.866, 2.774, -7.512], [-0.055, -0.034, -7.53], [-1.646, 2.8, -7.519], [-3.248, 5.588, -7.496], [-6.508, -0.033, -7.515], [-3.261, -0.029, -7.514], [-4.87, -2.809, -5.518], [-6.489, -0.018, -5.525], [-3.247, -0.014, -5.532], [-4.863, 2.794, -5.517], [-0.024, -0.014, -5.531], [-1.634, 2.801, -5.528], [-3.244, 5.603, -5.52], [-6.491, -3.752, -4.923], [-1.627, 4.664, -4.908], [-4.869, -0.942, -4.911], [-6.493, 1.862, -4.928], [-1.632, -0.944, -4.906], [-3.246, 1.859, -4.915], [-4.87, 4.664, -4.919], [-6.478, -3.74, -2.929], [-1.619, 4.675, -2.929], [-4.858, -0.935, -2.929], [-6.478, 1.87, -2.929], [-1.619, -0.935, -2.929], [-3.239, 1.87, -2.929], [-4.858, 4.675, -2.929], [-4.858, -2.805, -2.296], [-6.478, 0.0, -2.296], [-3.239, 0.0, -2.296], [-4.858, 2.805, -2.296], [0.0, 0.0, -2.296], [-1.619, 2.805, -2.296], [-3.239, 5.61, -2.296], [-4.858, -2.805, -0.316], [-6.478, 0.0, -0.316], [-3.239, 0.0, -0.316], [-4.858, 2.805, -0.316], [0.0, 0.0, -0.316], [-1.619, 2.805, -0.316], [-3.239, 5.61, -0.316], [-6.478, -3.74, 0.316], [-1.619, 4.675, 0.316], [-4.858, -0.935, 0.316], [-6.478, 1.87, 0.316], [-1.619, -0.935, 0.316], [-3.239, 1.87, 0.316], [-4.858, 4.675, 0.316], [-6.478, -3.74, 2.296], [-1.619, 4.675, 2.296], [-4.858, -0.935, 2.296], [-6.478, 1.87, 2.296], [-1.619, -0.935, 2.296], [-3.239, 1.87, 2.296], [-4.858, 4.675, 2.296], [-4.858, -2.805, 2.929], [-6.478, 0.0, 2.929], [-3.239, 0.0, 2.929], [-4.858, 2.805, 2.929], [0.0, 0.0, 2.929], [-1.619, 2.805, 2.929], [-3.239, 5.61, 2.929], [-4.848, -2.808, 4.912], [-6.48, 0.002, 4.925], [-3.24, 0.009, 4.91], [-4.858, 2.802, 4.91], [0.004, -0.004, 4.905], [-1.624, 2.812, 4.922], [-3.24, 5.604, 4.923], [-6.474, -3.743, 5.501], [-1.62, 4.679, 5.544], [-4.852, -0.938, 5.515], [-6.475, 1.88, 5.534], [-1.62, -0.929, 5.506], [-3.246, 1.873, 5.536], [-4.858, 4.661, 5.537], [-1.623, -0.917, 7.485], [-6.47, -3.749, 7.477], [-4.857, 4.642, 7.528], [-6.474, 1.901, 7.521], [-4.844, -0.946, 7.501], [-1.617, 4.689, 7.556], [-3.253, 1.876, 7.526], [-1.603, 2.771, 8.083], [-3.277, 5.647, 8.087], [-6.434, 0.032, 8.076], [-3.232, 0.0, 8.139], [-4.858, 2.79, 8.213], [-0.015, 0.009, 8.152], [-4.864, -2.822, 8.118], [-1.559, 2.821, 10.083], [-3.258, 5.645, 10.093], [-3.25, 0.008, 10.107], [-1.678, 8.436, 10.111], [-6.451, 0.041, 10.086], [-4.836, -2.834, 10.083], [-4.852, 2.732, 10.229], [-1.617, 4.709, 10.317], [-3.155, 1.857, 10.795], [-4.852, -0.953, 10.726], [-6.562, 1.881, 10.832], [-4.854, 4.651, 10.772], [-6.432, -3.74, 10.876], [-1.654, -0.918, 10.881], [-1.936, 1.551, 13.25], [-4.567, 4.688, 13.384], [-4.99, -1.205, 13.324], [-7.609, 1.887, 13.361], [-2.271, -1.102, 13.399], [-5.675, -3.824, 13.369], [-6.325, 0.26, 16.336], [-3.081, 3.042, 16.332], [-5.555, -3.923, 16.297], [-2.284, -1.161, 16.307], [-2.276, 5.403, 17.571], [-5.512, 2.598, 17.561], [-1.472, 1.196, 17.564], [-4.705, -1.602, 17.574], [-7.955, 2.134, 18.795], [-4.714, 4.916, 18.829], [-7.108, -2.009, 18.86], [-3.865, 0.741, 18.843]]}}, {"contact_face": "(01-11)", "contact_strains_percent": [-3.0, -5.5], "area_angstrom2": 72.7, "formula": "O72Pt15Te30Zn72", "electron_barrier_eV": -0.2, "hole_barrier_eV": 2.7, "interface_energy_J_per_m2": 1.03, "rough_electron_barrier_at_the_opposite_face_eV": 1.1, "k_mesh": [4, 2, 1], "largest_force_eV_per_angstrom": 0.091, "relaxation_settled": true, "thickest_mixed_layer_angstrom": 0.0, "contact_atoms": 45, "contact_atoms_over_3.6_angstrom_from_the_semiconductors": 27, "structure_from_the_learned_potential": {"lattice_angstrom": [[-6.478, 0.0, 0.0], [3.239, -11.219, 0.0], [3.854, -3.711, 38.421]], "species": ["Te", "Te", "Te", "Pt", "Te", "Te", "Te", "Te", "Te", "Pt", "Pt", "Te", "O", "O", "O", "O", "O", "O", "O", "O", "Zn", "Zn", "Zn", "Zn", "Zn", "Zn", "Zn", "Zn", "O", "O", "O", "O", "O", "O", "O", "O", "Zn", "Zn", "Zn", "Zn", "Zn", "Zn", "Zn", "Zn", "O", "O", "O", "O", "O", "O", "O", "O", "Zn", "Zn", "Zn", "Zn", "Zn", "Zn", "Zn", "Zn", "O", "O", "O", "O", "O", "O", "O", "O", "Zn", "Zn", "Zn", "Zn", "Zn", "Zn", "Zn", "Zn", "O", "O", "O", "O", "O", "O", "O", "O", "Zn", "Zn", "Zn", "Zn", "Zn", "Zn", "Zn", "Zn", "O", "O", "O", "O", "O", "O", "O", "O", "Zn", "Zn", "Zn", "Zn", "Zn", "Zn", "Zn", "Zn", "O", "O", "O", "O", "O", "O", "O", "O", "Zn", "Zn", "Zn", "Zn", "Zn", "Zn", "Zn", "Zn", "O", "O", "O", "O", "O", "O", "O", "O", "Zn", "Zn", "Zn", "Zn", "Zn", "Zn", "Zn", "Zn", "O", "O", "O", "O", "O", "O", "O", "Zn", "O", "Zn", "Zn", "Zn", "Zn", "Zn", "Zn", "Zn", "Te", "Te", "Te", "Te", "Te", "Pt", "Pt", "Pt", "Te", "Pt", "Pt", "Pt", "Te", "Te", "Te", "Te", "Te", "Te", "Te", "Te", "Te", "Pt", "Pt", "Pt", "Te", "Te", "Te", "Te", "Te", "Te", "Pt", "Pt", "Pt"], "cartesian_positions_angstrom": [[-3.862, -4.512, -16.005], [-2.781, -0.798, -15.691], [1.532, -8.245, -15.712], [-3.975, -4.483, -13.256], [-0.893, -9.503, -13.214], [-5.093, -2.2, -12.778], [0.295, -5.802, -12.894], [-2.808, -6.826, -13.366], [2.57, -10.596, -13.289], [-2.979, -0.66, -13.049], [1.424, -8.207, -13.056], [-1.777, -3.075, -13.242], [-3.17, -0.104, -10.822], [1.586, -8.397, -10.849], [0.037, -5.621, -10.84], [-1.633, -2.836, -10.702], [-4.925, -2.681, -10.751], [3.24, -11.189, -10.658], [-1.592, -8.416, -10.594], [-3.264, -5.601, -10.623], [-3.246, -3.75, -10.14], [0.013, -9.408, -10.18], [-0.05, -3.732, -10.1], [-4.842, -0.751, -10.035], [-3.24, -9.317, -10.17], [-1.678, -6.574, -10.125], [-1.552, -0.968, -10.113], [1.682, -6.608, -10.066], [0.024, -9.381, -8.178], [0.01, -3.751, -8.156], [-3.264, -3.722, -8.15], [-4.846, -0.917, -8.095], [-1.608, -0.949, -8.122], [-3.255, -9.329, -8.151], [1.601, -6.557, -8.117], [-1.604, -6.52, -8.136], [-3.24, -5.602, -7.532], [-1.605, -8.422, -7.576], [-4.864, -2.793, -7.496], [3.228, -11.189, -7.515], [-1.632, -2.815, -7.515], [-3.207, -0.001, -7.484], [1.61, -8.434, -7.494], [-0.003, -5.613, -7.481], [-1.614, -8.414, -5.572], [-3.24, -5.608, -5.547], [-4.862, -2.803, -5.527], [1.618, -8.414, -5.524], [-0.0, -5.607, -5.517], [-1.62, -2.808, -5.54], [0.005, -11.217, -5.516], [0.0, 0.006, -5.534], [-3.228, -9.343, -4.912], [1.625, -6.544, -4.905], [-0.004, -3.738, -4.899], [-0.008, -9.343, -4.905], [-1.626, -6.555, -4.914], [-3.24, -3.744, -4.906], [-4.861, -0.93, -4.906], [-1.612, -0.938, -4.905], [-3.239, -9.35, -2.929], [1.619, -6.545, -2.929], [0.0, -3.74, -2.929], [0.0, -9.35, -2.929], [-1.619, -6.545, -2.929], [-3.239, -3.74, -2.929], [-4.858, -0.935, -2.929], [-1.619, -0.935, -2.929], [-1.619, -8.415, -2.296], [-3.239, -5.61, -2.296], [-4.858, -2.805, -2.296], [1.619, -8.415, -2.296], [0.0, -5.61, -2.296], [-1.619, -2.805, -2.296], [0.0, -11.219, -2.296], [0.0, 0.0, -2.296], [-1.619, -8.415, -0.316], [-3.239, -5.61, -0.316], [-4.858, -2.805, -0.316], [1.619, -8.415, -0.316], [0.0, -5.61, -0.316], [-1.619, -2.805, -0.316], [0.0, -11.219, -0.316], [0.0, 0.0, -0.316], [-3.239, -9.35, 0.316], [1.619, -6.545, 0.316], [0.0, -3.74, 0.316], [0.0, -9.35, 0.316], [-1.619, -6.545, 0.316], [-3.239, -3.74, 0.316], [-4.858, -0.935, 0.316], [-1.619, -0.935, 0.316], [-3.239, -9.35, 2.296], [1.619, -6.545, 2.296], [0.0, -3.74, 2.296], [0.0, -9.35, 2.296], [-1.619, -6.545, 2.296], [-3.239, -3.74, 2.296], [-4.858, -0.935, 2.296], [-1.619, -0.935, 2.296], [-1.619, -8.415, 2.929], [-3.239, -5.61, 2.929], [-4.858, -2.805, 2.929], [1.619, -8.415, 2.929], [0.0, -5.61, 2.929], [-1.619, -2.805, 2.929], [0.0, -11.219, 2.929], [0.0, 0.0, 2.929], [-1.618, -8.411, 4.917], [-3.238, -5.618, 4.914], [-4.868, -2.805, 4.915], [1.623, -8.421, 4.914], [-0.008, -5.613, 4.918], [-1.616, -2.806, 4.917], [-0.001, -11.218, 4.916], [0.002, 0.01, 4.921], [-3.234, -9.339, 5.54], [1.615, -6.551, 5.513], [-0.002, -3.75, 5.532], [-0.0, -9.346, 5.522], [-1.622, -6.55, 5.542], [-3.244, -3.746, 5.498], [-4.859, -0.936, 5.517], [-1.618, -0.934, 5.511], [0.003, -9.346, 7.512], [-3.255, -3.745, 7.484], [1.608, -6.555, 7.498], [-1.615, -0.937, 7.508], [-3.221, -9.326, 7.54], [-4.855, -0.94, 7.516], [-0.002, -3.758, 7.535], [-1.628, -6.549, 7.542], [3.24, -11.208, 8.079], [0.005, -11.21, 8.093], [-1.591, -8.414, 8.169], [0.006, -5.639, 8.128], [-4.854, -2.813, 8.099], [-1.644, -2.818, 8.077], [-3.266, -5.607, 8.111], [1.613, -8.408, 8.14], [-3.234, -0.02, 10.092], [3.251, -11.191, 10.086], [-4.886, -2.801, 10.12], [0.006, -5.64, 10.149], [-1.65, -2.836, 10.07], [1.609, -8.413, 10.118], [-1.536, -8.4, 10.19], [-1.672, -6.497, 10.697], [-3.304, -5.577, 10.078], [-4.865, -0.929, 10.648], [-0.029, -3.758, 10.561], [-1.6, -0.937, 10.671], [-3.21, -9.32, 10.695], [0.073, -9.409, 10.883], [-3.262, -3.722, 10.853], [1.628, -6.569, 10.878], [-4.666, -0.591, 13.468], [-1.309, -1.504, 13.22], [-3.456, -9.035, 13.279], [0.742, -4.298, 13.562], [-0.358, -8.005, 13.637], [0.753, -10.351, 13.356], [-3.477, -2.97, 13.373], [1.881, -6.662, 13.432], [-2.328, -5.348, 13.211], [-0.515, -7.978, 16.432], [-4.852, -0.499, 16.367], [0.546, -4.23, 16.371], [0.648, -10.362, 16.215], [-3.659, -2.874, 16.185], [1.751, -6.614, 16.258], [-1.701, -5.603, 16.701], [-2.776, -9.336, 16.688], [-0.638, -1.849, 16.589], [-0.622, -7.938, 19.188], [-4.968, -0.47, 19.1], [0.438, -4.187, 19.098], [-2.884, -9.306, 19.396], [-0.739, -1.825, 19.331], [-1.798, -5.557, 19.418], [-4.074, -6.91, 19.599], [1.319, -10.679, 19.599], [-3.001, -3.168, 19.644], [-3.057, -9.236, 22.163], [-0.879, -1.788, 22.159], [-1.975, -5.509, 22.216], [1.165, -10.62, 22.339], [-3.177, -3.115, 22.414], [-4.239, -6.859, 22.394]]}, "structure_relaxed_in_r2scan": {"lattice_angstrom": [[-6.478, 0.0, 0.0], [3.239, -11.219, 0.0], [4.072, -3.803, 38.563]], "species": ["Te", "Te", "Te", "Pt", "Te", "Te", "Te", "Te", "Te", "Pt", "Pt", "Te", "O", "O", "O", "O", "O", "O", "O", "O", "Zn", "Zn", "Zn", "Zn", "Zn", "Zn", "Zn", "Zn", "O", "O", "O", "O", "O", "O", "O", "O", "Zn", "Zn", "Zn", "Zn", "Zn", "Zn", "Zn", "Zn", "O", "O", "O", "O", "O", "O", "O", "O", "Zn", "Zn", "Zn", "Zn", "Zn", "Zn", "Zn", "Zn", "O", "O", "O", "O", "O", "O", "O", "O", "Zn", "Zn", "Zn", "Zn", "Zn", "Zn", "Zn", "Zn", "O", "O", "O", "O", "O", "O", "O", "O", "Zn", "Zn", "Zn", "Zn", "Zn", "Zn", "Zn", "Zn", "O", "O", "O", "O", "O", "O", "O", "O", "Zn", "Zn", "Zn", "Zn", "Zn", "Zn", "Zn", "Zn", "O", "O", "O", "O", "O", "O", "O", "O", "Zn", "Zn", "Zn", "Zn", "Zn", "Zn", "Zn", "Zn", "O", "O", "O", "O", "O", "O", "O", "O", "Zn", "Zn", "Zn", "Zn", "Zn", "Zn", "Zn", "Zn", "O", "O", "O", "O", "O", "O", "O", "Zn", "O", "Zn", "Zn", "Zn", "Zn", "Zn", "Zn", "Zn", "Te", "Te", "Te", "Te", "Te", "Pt", "Pt", "Pt", "Te", "Pt", "Pt", "Pt", "Te", "Te", "Te", "Te", "Te", "Te", "Te", "Te", "Te", "Pt", "Pt", "Pt", "Te", "Te", "Te", "Te", "Te", "Te", "Pt", "Pt", "Pt"], "cartesian_positions_angstrom": [[-4.055, -4.454, -16.082], [-2.963, -0.73, -15.743], [1.349, -8.195, -15.76], [-4.078, -4.444, -13.365], [-0.979, -9.508, -13.191], [-5.145, -2.222, -12.684], [0.239, -5.792, -12.848], [-2.868, -6.77, -13.481], [2.522, -10.564, -13.417], [-3.048, -0.646, -13.116], [1.366, -8.187, -13.122], [-1.844, -3.039, -13.344], [-3.141, -0.108, -10.817], [1.6, -8.409, -10.893], [0.082, -5.635, -10.82], [-1.598, -2.852, -10.693], [-4.884, -2.683, -10.713], [3.275, -11.218, -10.634], [-1.586, -8.413, -10.486], [-3.226, -5.613, -10.586], [-3.201, -3.766, -10.136], [0.029, -9.414, -10.203], [-0.029, -3.735, -10.07], [-4.796, -0.725, -10.001], [-3.236, -9.343, -10.189], [-1.659, -6.576, -10.081], [-1.531, -0.981, -10.128], [1.732, -6.641, -10.067], [0.044, -9.39, -8.176], [0.034, -3.759, -8.132], [-3.248, -3.725, -8.136], [-4.826, -0.92, -8.063], [-1.593, -0.961, -8.113], [-3.255, -9.339, -8.144], [1.618, -6.566, -8.111], [-1.584, -6.515, -8.089], [-3.23, -5.604, -7.531], [-1.594, -8.437, -7.609], [-4.841, -2.793, -7.488], [3.238, -11.195, -7.523], [-1.614, -2.82, -7.516], [-3.18, -0.001, -7.482], [1.62, -8.442, -7.493], [0.026, -5.621, -7.466], [-1.609, -8.42, -5.577], [-3.233, -5.609, -5.536], [-4.854, -2.805, -5.513], [1.624, -8.416, -5.513], [0.01, -5.609, -5.498], [-1.612, -2.812, -5.531], [0.015, -11.219, -5.504], [0.007, 0.003, -5.527], [-3.219, -9.343, -4.923], [1.635, -6.547, -4.909], [0.004, -3.737, -4.904], [-0.005, -9.342, -4.914], [-1.619, -6.563, -4.927], [-3.231, -3.745, -4.912], [-4.852, -0.927, -4.915], [-1.602, -0.939, -4.912], [-3.239, -9.35, -2.929], [1.619, -6.545, -2.929], [0.0, -3.74, -2.929], [0.0, -9.35, -2.929], [-1.619, -6.545, -2.929], [-3.239, -3.74, -2.929], [-4.858, -0.935, -2.929], [-1.619, -0.935, -2.929], [-1.619, -8.415, -2.296], [-3.239, -5.61, -2.296], [-4.858, -2.805, -2.296], [1.619, -8.415, -2.296], [0.0, -5.61, -2.296], [-1.619, -2.805, -2.296], [0.0, -11.219, -2.296], [0.0, 0.0, -2.296], [-1.619, -8.415, -0.316], [-3.239, -5.61, -0.316], [-4.858, -2.805, -0.316], [1.619, -8.415, -0.316], [0.0, -5.61, -0.316], [-1.619, -2.805, -0.316], [0.0, -11.219, -0.316], [0.0, 0.0, -0.316], [-3.239, -9.35, 0.316], [1.619, -6.545, 0.316], [0.0, -3.74, 0.316], [0.0, -9.35, 0.316], [-1.619, -6.545, 0.316], [-3.239, -3.74, 0.316], [-4.858, -0.935, 0.316], [-1.619, -0.935, 0.316], [-3.239, -9.35, 2.296], [1.619, -6.545, 2.296], [0.0, -3.74, 2.296], [0.0, -9.35, 2.296], [-1.619, -6.545, 2.296], [-3.239, -3.74, 2.296], [-4.858, -0.935, 2.296], [-1.619, -0.935, 2.296], [-1.619, -8.415, 2.929], [-3.239, -5.61, 2.929], [-4.858, -2.805, 2.929], [1.619, -8.415, 2.929], [0.0, -5.61, 2.929], [-1.619, -2.805, 2.929], [0.0, -11.219, 2.929], [0.0, 0.0, 2.929], [-1.616, -8.409, 4.909], [-3.236, -5.621, 4.906], [-4.871, -2.804, 4.904], [1.626, -8.423, 4.908], [-0.009, -5.615, 4.909], [-1.616, -2.804, 4.911], [0.001, -11.216, 4.908], [0.003, 0.016, 4.916], [-3.229, -9.332, 5.553], [1.614, -6.551, 5.514], [-0.002, -3.752, 5.532], [0.0, -9.342, 5.527], [-1.621, -6.55, 5.556], [-3.247, -3.746, 5.49], [-4.857, -0.933, 5.514], [-1.616, -0.928, 5.514], [0.003, -9.344, 7.504], [-3.266, -3.747, 7.459], [1.605, -6.558, 7.483], [-1.612, -0.931, 7.5], [-3.211, -9.317, 7.542], [-4.852, -0.94, 7.497], [-0.002, -3.766, 7.52], [-1.628, -6.549, 7.54], [3.25, -11.204, 8.083], [0.002, -11.206, 8.105], [-1.577, -8.408, 8.21], [0.01, -5.646, 8.151], [-4.855, -2.81, 8.102], [-1.651, -2.824, 8.056], [-3.272, -5.607, 8.122], [1.612, -8.406, 8.156], [-3.236, -0.025, 10.086], [3.272, -11.189, 10.074], [-4.904, -2.792, 10.104], [0.013, -5.638, 10.155], [-1.668, -2.85, 10.027], [1.607, -8.412, 10.114], [-1.508, -8.386, 10.214], [-1.682, -6.474, 10.736], [-3.322, -5.566, 10.068], [-4.853, -0.931, 10.674], [-0.045, -3.753, 10.534], [-1.588, -0.951, 10.636], [-3.197, -9.308, 10.689], [0.104, -9.432, 10.945], [-3.28, -3.706, 10.87], [1.637, -6.572, 10.916], [-4.697, -0.581, 13.594], [-1.364, -1.474, 13.162], [-3.492, -9.012, 13.248], [0.713, -4.302, 13.717], [-0.392, -7.99, 13.831], [0.702, -10.308, 13.415], [-3.522, -2.96, 13.365], [1.848, -6.653, 13.482], [-2.352, -5.348, 13.16], [-0.484, -7.998, 16.528], [-4.837, -0.519, 16.413], [0.572, -4.245, 16.466], [0.7, -10.384, 16.268], [-3.623, -2.896, 16.202], [1.792, -6.631, 16.324], [-1.687, -5.614, 16.777], [-2.765, -9.343, 16.732], [-0.638, -1.865, 16.659], [-0.633, -7.955, 19.261], [-4.98, -0.479, 19.111], [0.439, -4.188, 19.16], [-2.906, -9.311, 19.433], [-0.759, -1.814, 19.364], [-1.808, -5.551, 19.47], [-4.088, -6.899, 19.66], [1.286, -10.668, 19.619], [-3.019, -3.157, 19.688], [-3.041, -9.26, 22.141], [-0.857, -1.794, 22.096], [-1.946, -5.521, 22.172], [1.182, -10.646, 22.362], [-3.142, -3.139, 22.438], [-4.213, -6.876, 22.439]]}}, {"contact_face": "(10-10)", "contact_strains_percent": [6.7, 1.8], "area_angstrom2": 72.7, "formula": "O72Pt12Te24Zn72", "electron_barrier_eV": -0.68, "hole_barrier_eV": 3.18, "interface_energy_J_per_m2": 1.31, "rough_electron_barrier_at_the_opposite_face_eV": 1.28, "k_mesh": [6, 2, 1], "largest_force_eV_per_angstrom": 0.09, "relaxation_settled": true, "thickest_mixed_layer_angstrom": 0.0, "contact_atoms": 36, "contact_atoms_over_3.6_angstrom_from_the_semiconductors": 24, "structure_from_the_learned_potential": {"lattice_angstrom": [[0.0, 5.61, 0.0], [-12.955, 0.0, 0.0], [-3.815, -1.933, 37.454]], "species": ["Te", "Te", "Te", "Te", "Te", "Te", "Pt", "Pt", "Pt", "O", "O", "O", "O", "O", "O", "O", "Zn", "Zn", "Zn", "O", "Zn", "Zn", "Zn", "Zn", "Zn", "O", "O", "O", "O", "O", "O", "O", "O", "Zn", "Zn", "Zn", "Zn", "Zn", "Zn", "Zn", "Zn", "O", "O", "O", "O", "O", "O", "O", "O", "Zn", "Zn", "Zn", "Zn", "Zn", "Zn", "Zn", "Zn", "O", "O", "O", "O", "O", "O", "O", "O", "Zn", "Zn", "Zn", "Zn", "Zn", "Zn", "Zn", "Zn", "O", "O", "O", "O", "O", "O", "O", "O", "Zn", "Zn", "Zn", "Zn", "Zn", "Zn", "Zn", "Zn", "O", "O", "O", "O", "O", "O", "O", "O", "Zn", "Zn", "Zn", "Zn", "Zn", "Zn", "Zn", "Zn", "O", "O", "O", "O", "O", "O", "O", "O", "Zn", "Zn", "Zn", "Zn", "Zn", "Zn", "Zn", "Zn", "O", "O", "O", "O", "O", "O", "O", "O", "Zn", "Zn", "Zn", "Zn", "Zn", "Zn", "Zn", "Zn", "O", "O", "O", "O", "O", "O", "O", "O", "Zn", "Zn", "Zn", "Zn", "Zn", "Zn", "Zn", "Zn", "Te", "Te", "Te", "Te", "Te", "Te", "Pt", "Pt", "Pt", "Te", "Te", "Te", "Te", "Te", "Te", "Pt", "Pt", "Pt", "Te", "Te", "Te", "Te", "Te", "Te", "Pt", "Pt", "Pt"], "cartesian_positions_angstrom": [[-10.282, 5.588, -14.469], [-5.888, 5.58, -14.47], [-1.598, 5.444, -14.548], [-12.368, 2.79, -13.651], [-3.8, 2.794, -13.633], [-8.094, 3.191, -13.161], [-1.601, 3.829, -12.586], [-10.594, 4.102, -12.393], [-5.593, 4.097, -12.392], [-6.454, 5.418, -10.797], [-9.739, 5.42, -10.794], [-11.221, 2.922, -10.69], [-4.972, 2.918, -10.683], [-1.618, 2.941, -10.688], [-3.26, 0.102, -10.639], [-12.932, 0.102, -10.641], [-6.475, 1.712, -10.234], [-9.721, 1.714, -10.234], [-8.095, 4.545, -10.146], [-8.098, 2.659, -10.752], [-3.267, 1.962, -10.196], [-12.925, 1.962, -10.198], [-1.618, 4.906, -10.059], [-11.435, 4.786, -9.918], [-4.757, 4.786, -9.919], [-6.473, 1.807, -8.212], [-9.721, 1.808, -8.213], [-8.097, 4.63, -8.159], [-3.244, 1.925, -8.173], [0.006, 1.924, -8.175], [-1.619, 4.734, -8.077], [-11.339, 4.682, -7.993], [-4.855, 4.682, -7.994], [-8.098, 2.742, -7.58], [-0.012, 0.075, -7.484], [-3.229, 0.074, -7.484], [-1.62, 2.848, -7.542], [-4.891, 2.771, -7.521], [-11.304, 2.77, -7.52], [-9.678, 5.59, -7.486], [-6.517, 5.59, -7.485], [-9.702, -0.006, -5.514], [-11.322, 2.797, -5.532], [-6.492, -0.006, -5.513], [-8.097, 2.787, -5.58], [-3.241, 0.021, -5.505], [-4.872, 2.797, -5.533], [0.002, 0.021, -5.505], [-1.619, 2.817, -5.544], [-11.338, 4.672, -4.921], [-0.003, 1.892, -4.907], [-8.098, 4.64, -4.908], [-9.708, 1.864, -4.908], [-4.857, 4.672, -4.921], [-6.486, 1.864, -4.908], [-1.62, 4.684, -4.913], [-3.237, 1.892, -4.907], [-11.336, 4.675, -2.929], [0.0, 1.87, -2.929], [-8.097, 4.675, -2.929], [-9.716, 1.87, -2.929], [-4.858, 4.675, -2.929], [-6.478, 1.87, -2.929], [-1.619, 4.675, -2.929], [-3.239, 1.87, -2.929], [-9.716, 0.0, -2.296], [-11.336, 2.805, -2.296], [-6.478, 0.0, -2.296], [-8.097, 2.805, -2.296], [-3.239, 0.0, -2.296], [-4.858, 2.805, -2.296], [0.0, 0.0, -2.296], [-1.619, 2.805, -2.296], [-9.716, 0.0, -0.316], [-11.336, 2.805, -0.316], [-6.478, 0.0, -0.316], [-8.097, 2.805, -0.316], [-3.239, 0.0, -0.316], [-4.858, 2.805, -0.316], [0.0, 0.0, -0.316], [-1.619, 2.805, -0.316], [-11.336, 4.675, 0.316], [0.0, 1.87, 0.316], [-8.097, 4.675, 0.316], [-9.716, 1.87, 0.316], [-4.858, 4.675, 0.316], [-6.478, 1.87, 0.316], [-1.619, 4.675, 0.316], [-3.239, 1.87, 0.316], [-11.336, 4.675, 2.296], [0.0, 1.87, 2.296], [-8.097, 4.675, 2.296], [-9.716, 1.87, 2.296], [-4.858, 4.675, 2.296], [-6.478, 1.87, 2.296], [-1.619, 4.675, 2.296], [-3.239, 1.87, 2.296], [-9.716, 0.0, 2.929], [-11.336, 2.805, 2.929], [-6.478, 0.0, 2.929], [-8.097, 2.805, 2.929], [-3.239, 0.0, 2.929], [-4.858, 2.805, 2.929], [0.0, 0.0, 2.929], [-1.619, 2.805, 2.929], [-9.717, -0.002, 4.939], [-11.323, 2.811, 4.922], [-6.506, -0.001, 4.915], [-8.111, 2.811, 4.922], [-3.24, 0.006, 4.917], [-4.873, 2.797, 4.915], [0.027, -0.001, 4.915], [-1.607, 2.797, 4.915], [-11.326, 4.665, 5.565], [0.022, 1.866, 5.512], [-8.108, 4.665, 5.566], [-9.717, 1.867, 5.547], [-4.879, 4.678, 5.473], [-6.502, 1.866, 5.513], [-1.601, 4.678, 5.473], [-3.24, 1.884, 5.501], [-1.597, 4.688, 7.46], [-4.883, 4.688, 7.46], [-11.34, 4.644, 7.58], [-8.094, 4.644, 7.58], [-3.24, 1.92, 7.504], [-9.717, 1.862, 7.552], [-6.508, 1.864, 7.506], [-12.927, 1.864, 7.506], [-3.24, 5.606, 7.965], [-1.573, 2.83, 8.043], [-4.908, 2.83, 8.044], [-11.332, 2.767, 8.198], [-8.103, 2.767, 8.2], [-0.01, 5.619, 8.131], [-6.469, 5.62, 8.134], [-9.717, 5.604, 8.142], [-3.242, 0.066, 9.932], [-0.06, 5.63, 10.125], [-6.423, 5.631, 10.128], [-1.58, 2.843, 10.058], [-4.903, 2.845, 10.059], [-9.719, 5.591, 10.144], [-11.358, 2.714, 10.223], [-8.082, 2.715, 10.224], [-3.243, 1.933, 10.305], [-0.081, 1.862, 10.892], [-6.404, 1.864, 10.896], [-9.72, 1.821, 10.928], [-8.073, 4.633, 10.658], [-11.368, 4.632, 10.657], [-1.672, 4.695, 10.745], [-4.811, 4.695, 10.748], [-3.24, 4.764, 12.864], [-11.765, 5.025, 13.183], [-7.677, 5.027, 13.185], [-9.727, 1.672, 13.775], [-5.611, 1.728, 13.675], [-0.885, 1.722, 13.674], [-3.24, 3.033, 14.848], [-7.603, 3.099, 14.961], [-11.852, 3.095, 14.96], [-9.729, 4.241, 16.228], [-1.132, 4.248, 16.13], [-5.353, 4.254, 16.12], [-11.902, 1.468, 17.103], [-3.24, 1.469, 17.024], [-7.57, 1.472, 17.098], [-1.09, 2.696, 18.293], [-5.398, 2.695, 18.268], [-9.748, 2.66, 18.355], [-11.893, 3.97, 19.486], [-3.244, 3.959, 19.451], [-7.575, 3.949, 19.467], [-1.034, 1.189, 20.549], [-5.414, 1.137, 20.459], [-9.81, 1.153, 20.596], [-3.244, 2.406, 21.653], [-7.588, 2.398, 21.665], [-11.903, 2.482, 21.814]]}, "structure_relaxed_in_r2scan": {"lattice_angstrom": [[0.0, 5.61, 0.0], [-12.955, 0.0, 0.0], [-3.789, -1.892, 37.429]], "species": ["Te", "Te", "Te", "Te", "Te", "Te", "Pt", "Pt", "Pt", "O", "O", "O", "O", "O", "O", "O", "Zn", "Zn", "Zn", "O", "Zn", "Zn", "Zn", "Zn", "Zn", "O", "O", "O", "O", "O", "O", "O", "O", "Zn", "Zn", "Zn", "Zn", "Zn", "Zn", "Zn", "Zn", "O", "O", "O", "O", "O", "O", "O", "O", "Zn", "Zn", "Zn", "Zn", "Zn", "Zn", "Zn", "Zn", "O", "O", "O", "O", "O", "O", "O", "O", "Zn", "Zn", "Zn", "Zn", "Zn", "Zn", "Zn", "Zn", "O", "O", "O", "O", "O", "O", "O", "O", "Zn", "Zn", "Zn", "Zn", "Zn", "Zn", "Zn", "Zn", "O", "O", "O", "O", "O", "O", "O", "O", "Zn", "Zn", "Zn", "Zn", "Zn", "Zn", "Zn", "Zn", "O", "O", "O", "O", "O", "O", "O", "O", "Zn", "Zn", "Zn", "Zn", "Zn", "Zn", "Zn", "Zn", "O", "O", "O", "O", "O", "O", "O", "O", "Zn", "Zn", "Zn", "Zn", "Zn", "Zn", "Zn", "Zn", "O", "O", "O", "O", "O", "O", "O", "O", "Zn", "Zn", "Zn", "Zn", "Zn", "Zn", "Zn", "Zn", "Te", "Te", "Te", "Te", "Te", "Te", "Pt", "Pt", "Pt", "Te", "Te", "Te", "Te", "Te", "Te", "Pt", "Pt", "Pt", "Te", "Te", "Te", "Te", "Te", "Te", "Pt", "Pt", "Pt"], "cartesian_positions_angstrom": [[-10.25, 5.577, -14.471], [-5.938, 5.567, -14.465], [-1.609, 5.446, -14.547], [-12.36, 2.803, -13.604], [-3.815, 2.801, -13.6], [-8.102, 3.131, -13.164], [-1.615, 3.833, -12.602], [-10.565, 4.099, -12.395], [-5.616, 4.088, -12.395], [-6.452, 5.43, -10.773], [-9.74, 5.43, -10.772], [-11.203, 2.912, -10.709], [-4.986, 2.908, -10.703], [-1.617, 2.912, -10.727], [-3.26, 0.08, -10.638], [-12.931, 0.079, -10.642], [-6.482, 1.714, -10.211], [-9.71, 1.715, -10.21], [-8.094, 4.563, -10.13], [-8.096, 2.675, -10.732], [-3.275, 1.944, -10.211], [-12.914, 1.944, -10.214], [-1.618, 4.884, -10.06], [-11.431, 4.769, -9.922], [-4.762, 4.769, -9.923], [-6.472, 1.816, -8.196], [-9.721, 1.816, -8.196], [-8.096, 4.636, -8.143], [-3.244, 1.927, -8.184], [0.008, 1.927, -8.187], [-1.618, 4.729, -8.081], [-11.34, 4.684, -7.994], [-4.852, 4.684, -7.994], [-8.096, 2.751, -7.57], [-0.011, 0.078, -7.491], [-3.226, 0.077, -7.492], [-1.618, 2.845, -7.545], [-4.883, 2.776, -7.517], [-11.309, 2.776, -7.516], [-9.681, 5.594, -7.482], [-6.511, 5.594, -7.482], [-9.703, -0.007, -5.507], [-11.324, 2.796, -5.528], [-6.49, -0.007, -5.507], [-8.097, 2.787, -5.572], [-3.238, 0.02, -5.509], [-4.869, 2.796, -5.528], [0.0, 0.02, -5.509], [-1.619, 2.815, -5.546], [-11.34, 4.673, -4.924], [-0.003, 1.89, -4.91], [-8.097, 4.643, -4.911], [-9.708, 1.865, -4.91], [-4.854, 4.673, -4.925], [-6.485, 1.865, -4.911], [-1.619, 4.683, -4.919], [-3.235, 1.89, -4.91], [-11.336, 4.675, -2.929], [0.0, 1.87, -2.929], [-8.097, 4.675, -2.929], [-9.716, 1.87, -2.929], [-4.858, 4.675, -2.929], [-6.478, 1.87, -2.929], [-1.619, 4.675, -2.929], [-3.239, 1.87, -2.929], [-9.716, 0.0, -2.296], [-11.336, 2.805, -2.296], [-6.478, 0.0, -2.296], [-8.097, 2.805, -2.296], [-3.239, 0.0, -2.296], [-4.858, 2.805, -2.296], [0.0, 0.0, -2.296], [-1.619, 2.805, -2.296], [-9.716, 0.0, -0.316], [-11.336, 2.805, -0.316], [-6.478, 0.0, -0.316], [-8.097, 2.805, -0.316], [-3.239, 0.0, -0.316], [-4.858, 2.805, -0.316], [0.0, 0.0, -0.316], [-1.619, 2.805, -0.316], [-11.336, 4.675, 0.316], [0.0, 1.87, 0.316], [-8.097, 4.675, 0.316], [-9.716, 1.87, 0.316], [-4.858, 4.675, 0.316], [-6.478, 1.87, 0.316], [-1.619, 4.675, 0.316], [-3.239, 1.87, 0.316], [-11.336, 4.675, 2.296], [0.0, 1.87, 2.296], [-8.097, 4.675, 2.296], [-9.716, 1.87, 2.296], [-4.858, 4.675, 2.296], [-6.478, 1.87, 2.296], [-1.619, 4.675, 2.296], [-3.239, 1.87, 2.296], [-9.716, 0.0, 2.929], [-11.336, 2.805, 2.929], [-6.478, 0.0, 2.929], [-8.097, 2.805, 2.929], [-3.239, 0.0, 2.929], [-4.858, 2.805, 2.929], [0.0, 0.0, 2.929], [-1.619, 2.805, 2.929], [-9.718, -0.005, 4.94], [-11.324, 2.809, 4.921], [-6.506, -0.005, 4.916], [-8.111, 2.809, 4.921], [-3.241, 0.005, 4.918], [-4.871, 2.795, 4.914], [0.026, -0.005, 4.916], [-1.61, 2.795, 4.914], [-11.328, 4.662, 5.57], [0.02, 1.865, 5.511], [-8.108, 4.662, 5.57], [-9.718, 1.866, 5.547], [-4.877, 4.676, 5.478], [-6.501, 1.865, 5.513], [-1.604, 4.676, 5.477], [-3.24, 1.883, 5.511], [-1.602, 4.685, 7.458], [-4.882, 4.685, 7.459], [-11.342, 4.643, 7.579], [-8.096, 4.643, 7.579], [-3.242, 1.917, 7.512], [-9.719, 1.862, 7.546], [-6.509, 1.865, 7.5], [-12.93, 1.866, 7.499], [-3.242, 5.604, 7.986], [-1.573, 2.829, 8.063], [-4.91, 2.829, 8.063], [-11.334, 2.763, 8.206], [-8.104, 2.763, 8.207], [-0.016, 5.622, 8.133], [-6.468, 5.622, 8.135], [-9.719, 5.607, 8.149], [-3.243, 0.057, 9.948], [-0.064, 5.627, 10.114], [-6.424, 5.626, 10.118], [-1.58, 2.834, 10.069], [-4.907, 2.834, 10.071], [-9.72, 5.59, 10.145], [-11.359, 2.709, 10.22], [-8.084, 2.71, 10.222], [-3.243, 1.924, 10.339], [-0.078, 1.85, 10.905], [-6.411, 1.851, 10.908], [-9.722, 1.822, 10.945], [-8.069, 4.629, 10.653], [-11.372, 4.629, 10.649], [-1.668, 4.691, 10.76], [-4.819, 4.692, 10.759], [-3.243, 4.721, 12.884], [-11.78, 5.007, 13.175], [-7.687, 5.01, 13.187], [-9.739, 1.74, 13.779], [-5.664, 1.686, 13.663], [-0.856, 1.685, 13.673], [-3.236, 3.024, 14.902], [-7.606, 3.107, 14.99], [-11.865, 3.111, 14.991], [-9.733, 4.254, 16.23], [-1.126, 4.225, 16.13], [-5.372, 4.235, 16.121], [-11.905, 1.493, 17.116], [-3.24, 1.471, 17.038], [-7.568, 1.49, 17.109], [-1.082, 2.705, 18.325], [-5.398, 2.705, 18.299], [-9.75, 2.69, 18.369], [-11.892, 4.005, 19.485], [-3.236, 3.964, 19.466], [-7.576, 3.959, 19.475], [-1.037, 1.195, 20.547], [-5.406, 1.172, 20.481], [-9.783, 1.166, 20.571], [-3.23, 2.429, 21.648], [-7.58, 2.425, 21.654], [-11.883, 2.47, 21.79]]}}], "notes_on_the_results": {"notes": ["at electron barriers under 0.37 eV the Fermi level is inside r²SCAN's own conduction band, whose electrons may hold the barrier up"]}, "run_times": ["structure search with the learned potential PET-MAD, 4 runs (156 to 189 atoms): 472 to 631 s each on 16 vCPUs (AMD EPYC, Intel Xeon).", "r²SCAN relaxation in our DFT code, 3 runs (156 to 189 atoms): 200 to 393 s each on 16 vCPUs (Intel Xeon).", "r²SCAN single point in our DFT code (156 atoms): 1,424 s on 16 vCPUs (Intel Xeon).", "r²SCAN single point in our DFT code, 2 runs (180 to 189 atoms): 157 to 195 s each on 16 vCPUs (AMD EPYC)."]}